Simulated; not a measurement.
{"material": "HfC on β-Ga₂O₃(010)", "family": "contacts to zinc oxide and gallium oxide", "design": {"semiconductor": "beta-Ga2O3", "face": "(010)", "contact": "HfC"}, "name": "HfC on β-Ga₂O₃(010)", "semiconductor": "beta-Ga2O3", "semiconductor_face": "(010)", "contact": "HfC", "contact_structure": "rock salt", "contact_space_group": "Fm-3m", "spin": "none, so any magnetic order is left out", "terminating_element": null, "segregated_element": null, "method": "Periodic cells of alternating semiconductor and contact, each with two interfaces and its own orientation of the contact, which takes the strain. The learned potential PET-MAD chose each cell's endings and arrangement. The DFT code then relaxed all but the semiconductor's middle in r²SCAN (PAW, 480 eV). A barrier joins r²SCAN's Fermi level to the bulk's HSE06 band edges through the electrostatic potential in that middle. It and the interface energy are means of the cell's two interfaces. The interface energy is against the bulk semiconductor and the strained contact, whose strain energy is the learned potential's, at the chemical potentials given, which are in the middle of any range that is left free, and against the pure element for any added atoms. That with no reservoir has each cell at the potentials that favour it least, of those that the two crystals allow. A relaxation has settled once its forces are under 0.12 eV/Å and the next step promises under 0.03 eV, or once they are under 0.35 eV/Å and two steps have gained under 0.03 eV.", "check_against_measurements": {"summary": "This method failed its comparison with measurements on such contacts. Against published electron barriers of 28 contacts on ZnO and β-Ga₂O₃, it was 0.57 eV off (root mean square), and 0.28 eV too low on average. The difference between two contacts was 0.75 eV off, which is worse than the 0.25 eV of predicting none, as it makes barriers vary with the metal far more than measured ones do. Compounds and interface energies are unchecked. That comparison came before the search was made to favour stoichiometric faces, and a rerun of most of its cases was still worse than predicting none. The calculated gaps of ZnO and β-Ga₂O₃ are only 2.50 and 4.19 eV, against a measured 3.35 (as quoted in Allen's thesis, University of Canterbury, 2008) and 4.88 (as quoted by Mock et al., Physical Review B 96, 245205, 2017), so hole barriers are probably too low. So these values are this method's, and aren't known to be a real contact's.", "properties": {}}, "notes": ["every interface is clean and at 0 K; the search lets the outer 3 to 4 Å of each crystal mix, which for a reactive metal can take up most or all of the contact, as that may be only 11 Å thick", "the search is short and can miss the lowest arrangement, and the barriers have no image lowering or band bending", "the k-mesh is shifted to leave out the zone's centre, so states at a band's very edge aren't sampled; a negative barrier means that the Fermi level lies in the band, and its size is rough", "in choosing the cells, any more or less O than a stoichiometric face has was priced at whichever end of the semiconductor's range of chemical potentials favours it least"], "caution": "Some of these results are doubtful; see the notes after them.", "electron_barrier_eV": 0.08, "hole_barrier_eV": 4.11, "hse06_band_gap_eV": 4.19, "interface_energy_J_per_m2": -0.65, "interface_energy_with_no_reservoir_J_per_m2": 1.01, "values_are": "means over the cells", "cells_without_a_result": 0, "barrier_standard_error_eV": 0.27, "barrier_standard_error_is": "from the 0.27 eV by which such a contact's cells usually scatter", "chemical_potentials_against_the_elements_eV": {"Ga": -2.61, "O": -1.74, "Hf": -1.14, "C": -1.14}, "cells": [{"contact_face": "(111)", "contact_strains_percent": [3.6, 2.2], "area_angstrom2": 69.1, "formula": "C35Ga66Hf43O102", "electron_barrier_eV": 0.08, "hole_barrier_eV": 4.11, "interface_energy_J_per_m2": -0.65, "rough_electron_barriers_at_the_semiconductors_upper_and_lower_faces_from_the_field_in_its_middle_eV": [0.32, -0.17], "k_mesh": [6, 2, 1], "largest_force_eV_per_angstrom": 0.111, "relaxation_settled": true, "thickest_mixed_layer_angstrom": 1.7, "contact_atoms": 78, "contact_atoms_over_3.6_angstrom_from_the_semiconductors": 50, "structure_from_the_learned_potential": {"lattice_angstrom": [[5.808, 0.0, 0.0], [2.884, 11.902, 0.0], [2.06, -2.262, 41.835]], "species": ["Hf", "Hf", "Hf", "Hf", "Hf", "Hf", "Hf", "C", "C", "C", "C", "C", "C", "C", "Hf", "Hf", "Hf", "Hf", "Hf", "Hf", "Hf", "O", "O", "O", "O", "O", "Ga", "Ga", "O", "O", "Ga", "O", "Ga", "O", "O", "O", "O", "Ga", "Ga", "O", "O", "Ga", "Ga", "O", "Ga", "O", "O", "Ga", "O", "O", "O", "O", "O", "Ga", "O", "O", "Ga", "Ga", "Ga", "Ga", "Ga", "Ga", "Ga", "O", "O", "O", "O", "O", "O", "Ga", "Ga", "Ga", "Ga", "O", "O", "O", "O", "O", "O", "Ga", "Ga", "Ga", "Ga", "O", "O", "O", "O", "O", "O", "Ga", "Ga", "Ga", "Ga", "O", "O", "O", "O", "O", "O", "Ga", "Ga", "Ga", "Ga", "O", "O", "O", "O", "O", "O", "Ga", "Ga", "Ga", "Ga", "O", "O", "O", "O", "O", "O", "Ga", "Ga", "Ga", "Ga", "O", "O", "O", "O", "O", "O", "Ga", "Ga", "Ga", "Ga", "O", "O", "O", "O", "O", "O", "Ga", "Ga", "Ga", "Ga", "O", "O", "O", "O", "O", "O", "Ga", "Ga", "O", "O", "Ga", "Ga", "O", "O", "O", "O", "Ga", "O", "Ga", "O", "O", "O", "Ga", "O", "Ga", "O", "O", "Ga", "Ga", "Ga", "O", "O", "O", "O", "Ga", "O", "Hf", "O", "O", "Ga", "Ga", "Ga", "Ga", "O", "O", "O", "O", "Hf", "Hf", "Hf", "Hf", "Hf", "Hf", "Hf", "C", "C", "C", "C", "C", "C", "C", "Hf", "Hf", "Hf", "Hf", "Hf", "Hf", "Hf", "C", "C", "C", "C", "C", "C", "C", "Hf", "Hf", "Hf", "Hf", "Hf", "Hf", "Hf", "C", "C", "C", "C", "C", "C", "C", "Hf", "Hf", "Hf", "Hf", "Hf", "Hf", "Hf", "C", "C", "C", "C", "C", "C", "C"], "cartesian_positions_angstrom": [[5.861, 1.888, -16.683], [5.863, 5.311, -16.65], [2.945, 10.364, -16.639], [5.886, 8.687, -16.639], [2.987, 3.604, -16.63], [2.977, 7.016, -16.618], [2.994, 0.176, -16.593], [3.946, 5.292, -15.237], [1.061, 0.215, -15.233], [3.902, 8.649, -15.235], [6.843, 10.386, -15.218], [1.061, 3.608, -15.213], [6.848, 7.001, -15.218], [3.922, 1.909, -15.184], [2.012, 5.39, -14.084], [1.922, 1.908, -14.062], [4.862, 10.247, -14.051], [5.011, 3.567, -14.048], [5.053, 0.182, -14.009], [4.939, 6.993, -13.966], [7.765, 8.755, -13.759], [5.794, 8.685, -13.063], [2.995, 10.444, -13.023], [5.811, 1.912, -12.979], [3.041, 6.83, -12.838], [5.893, 5.313, -12.78], [2.977, 3.856, -12.008], [2.883, 0.002, -11.957], [2.537, 1.934, -11.944], [7.862, 8.58, -11.388], [3.198, 7.202, -10.942], [5.021, 7.23, -10.821], [5.736, 5.222, -10.833], [7.19, 11.834, -10.649], [1.51, 3.965, -10.642], [1.503, 0.024, -10.618], [4.209, 4.141, -10.609], [1.362, 1.958, -10.448], [7.463, 10.02, -10.391], [5.897, 9.658, -9.336], [2.856, 6.2, -9.363], [4.327, 1.073, -9.156], [4.428, 10.829, -9.156], [2.789, 2.116, -9.11], [2.932, 4.218, -9.118], [5.913, 1.973, -9.09], [6.042, 5.848, -9.078], [5.644, 7.7, -9.054], [2.849, 9.888, -8.994], [4.319, 0.004, -7.64], [4.134, 4.095, -7.631], [7.097, 8.036, -7.661], [4.442, 11.842, -7.624], [2.855, 7.022, -7.681], [4.478, 7.889, -7.601], [1.594, 3.884, -7.616], [5.803, 4.822, -7.593], [1.409, 1.885, -7.551], [7.4, 9.985, -7.49], [4.376, 10.835, -6.067], [4.358, 1.056, -6.084], [2.98, 4.093, -6.049], [5.699, 7.809, -6.038], [2.782, 9.924, -6.043], [5.961, 1.951, -6.108], [5.945, 9.823, -6.121], [2.787, 2.061, -6.106], [2.819, 6.029, -6.13], [5.845, 5.894, -6.095], [5.802, 4.873, -4.557], [2.89, 7.029, -4.557], [7.328, 10.013, -4.557], [1.364, 1.888, -4.557], [4.192, 3.996, -4.557], [4.5, 7.906, -4.557], [1.58, 3.888, -4.557], [7.111, 8.013, -4.557], [4.309, 0.045, -4.557], [4.382, 11.857, -4.557], [4.339, 10.824, -3.038], [4.352, 1.078, -3.038], [2.982, 4.062, -3.038], [5.709, 7.839, -3.038], [2.729, 9.947, -3.038], [5.962, 1.955, -3.038], [5.926, 9.839, -3.038], [2.766, 2.062, -3.038], [2.847, 5.996, -3.038], [5.844, 5.906, -3.038], [5.802, 4.873, -1.519], [2.89, 7.029, -1.519], [7.328, 10.013, -1.519], [1.364, 1.888, -1.519], [4.192, 3.996, -1.519], [4.5, 7.906, -1.519], [1.58, 3.888, -1.519], [7.111, 8.013, -1.519], [4.309, 0.045, -1.519], [4.382, 11.857, -1.519], [4.339, 10.824, 0.0], [4.352, 1.078, 0.0], [2.982, 4.062, 0.0], [5.709, 7.839, 0.0], [2.729, 9.947, 0.0], [5.962, 1.955, 0.0], [5.926, 9.839, 0.0], [2.766, 2.062, 0.0], [2.847, 5.996, 0.0], [5.844, 5.906, 0.0], [5.802, 4.873, 1.519], [2.89, 7.029, 1.519], [7.328, 10.013, 1.519], [1.364, 1.888, 1.519], [4.192, 3.996, 1.519], [4.5, 7.906, 1.519], [1.58, 3.888, 1.519], [7.111, 8.013, 1.519], [4.309, 0.045, 1.519], [4.382, 11.857, 1.519], [4.339, 10.824, 3.038], [4.352, 1.078, 3.038], [2.982, 4.062, 3.038], [5.709, 7.839, 3.038], [2.729, 9.947, 3.038], [5.962, 1.955, 3.038], [5.926, 9.839, 3.038], [2.766, 2.062, 3.038], [2.847, 5.996, 3.038], [5.844, 5.906, 3.038], [5.802, 4.873, 4.557], [2.89, 7.029, 4.557], [7.328, 10.013, 4.557], [1.364, 1.888, 4.557], [4.192, 3.996, 4.557], [4.5, 7.906, 4.557], [1.58, 3.888, 4.557], [7.111, 8.013, 4.557], [4.309, 0.045, 4.557], [4.382, 11.857, 4.557], [4.373, 10.839, 6.09], [4.361, 1.066, 6.082], [2.987, 4.073, 6.042], [5.691, 7.837, 6.032], [2.77, 9.941, 6.065], [5.976, 1.932, 6.106], [5.945, 9.837, 6.105], [2.776, 2.052, 6.095], [2.812, 6.005, 6.101], [5.851, 5.914, 6.091], [7.407, 10.007, 7.54], [1.408, 1.857, 7.579], [4.402, 7.963, 7.544], [4.217, 4.003, 7.544], [5.823, 4.865, 7.609], [2.821, 7.008, 7.64], [4.301, -0.008, 7.617], [7.09, 8.089, 7.653], [1.585, 3.868, 7.659], [4.371, 11.816, 7.675], [5.576, 7.887, 8.985], [5.993, 6.056, 9.01], [3.047, 4.047, 9.042], [2.817, 2.016, 9.049], [5.918, 1.906, 9.081], [2.891, 5.986, 9.16], [4.325, 0.981, 9.166], [2.657, 9.972, 9.219], [4.234, 10.915, 9.275], [5.735, 9.782, 9.286], [4.555, 4.167, 10.351], [1.149, 1.995, 10.598], [7.11, 9.986, 10.61], [5.683, 5.61, 10.764], [7.294, 11.877, 10.767], [4.645, 7.428, 10.778], [1.505, 0.136, 10.796], [2.112, 3.544, 10.84], [2.783, 6.727, 10.908], [7.259, 8.14, 11.03], [3.862, 3.427, 12.048], [5.687, 2.291, 12.086], [5.804, 9.972, 12.14], [1.666, 5.006, 12.323], [5.676, 8.039, 12.329], [4.92, 0.571, 12.507], [4.711, 11.448, 12.56], [3.115, 1.633, 12.733], [4.76, 4.531, 13.565], [7.999, 9.692, 13.751], [2.142, 6.604, 13.826], [6.125, 9.834, 14.726], [5.974, 3.147, 14.713], [3.054, 4.899, 14.781], [6.04, 6.441, 14.786], [3.088, 1.293, 14.805], [3.063, 11.391, 14.808], [3.012, 8.165, 14.828], [1.137, 1.361, 15.811], [4.056, 3.003, 15.87], [6.94, 11.514, 15.939], [6.913, 4.72, 15.947], [4.118, 9.821, 15.968], [4.095, 6.45, 15.978], [6.938, 8.143, 15.997], [5.056, 1.33, 17.336], [2.129, 3.035, 17.34], [5.025, 8.141, 17.368], [5.03, 11.497, 17.368], [5.029, 4.737, 17.379], [7.929, 9.833, 17.427], [2.117, 6.436, 17.437], [3.087, 11.538, 18.615], [5.992, 9.841, 18.641], [3.083, 8.13, 18.647], [6.002, 3.021, 18.604], [3.102, 1.334, 18.593], [5.994, 6.422, 18.642], [3.087, 4.722, 18.619], [4.064, 3.022, 19.959], [1.17, 1.329, 19.96], [6.953, 11.547, 19.976], [4.065, 6.432, 19.988], [1.158, 4.718, 19.982], [4.06, 9.834, 19.99], [6.957, 8.132, 19.995], [5.035, 1.33, 21.271], [5.018, 11.536, 21.277], [7.924, 9.836, 21.286], [5.03, 4.725, 21.276], [2.13, 3.026, 21.27], [5.023, 8.132, 21.286], [2.122, 6.428, 21.284], [3.098, 4.725, 22.585], [5.993, 3.031, 22.584], [3.101, 1.335, 22.584], [3.083, 8.137, 22.592], [6.001, 6.428, 22.59], [3.07, 11.533, 22.587], [5.996, 9.831, 22.597], [4.063, 3.028, 23.928], [1.164, 1.331, 23.93], [6.948, 11.533, 23.942], [4.055, 6.43, 23.932], [1.162, 4.731, 23.928], [4.053, 9.833, 23.936], [6.958, 8.127, 23.938]]}, "structure_relaxed_in_r2scan": {"lattice_angstrom": [[5.808, 0.0, 0.0], [2.884, 11.902, 0.0], [2.075, -2.275, 41.834]], "species": ["Hf", "Hf", "Hf", "Hf", "Hf", "Hf", "Hf", "C", "C", "C", "C", "C", "C", "C", "Hf", "Hf", "Hf", "Hf", "Hf", "Hf", "Hf", "O", "O", "O", "O", "O", "Ga", "Ga", "O", "O", "Ga", "O", "Ga", "O", "O", "O", "O", "Ga", "Ga", "O", "O", "Ga", "Ga", "O", "Ga", "O", "O", "Ga", "O", "O", "O", "O", "O", "Ga", "O", "O", "Ga", "Ga", "Ga", "Ga", "Ga", "Ga", "Ga", "O", "O", "O", "O", "O", "O", "Ga", "Ga", "Ga", "Ga", "O", "O", "O", "O", "O", "O", "Ga", "Ga", "Ga", "Ga", "O", "O", "O", "O", "O", "O", "Ga", "Ga", "Ga", "Ga", "O", "O", "O", "O", "O", "O", "Ga", "Ga", "Ga", "Ga", "O", "O", "O", "O", "O", "O", "Ga", "Ga", "Ga", "Ga", "O", "O", "O", "O", "O", "O", "Ga", "Ga", "Ga", "Ga", "O", "O", "O", "O", "O", "O", "Ga", "Ga", "Ga", "Ga", "O", "O", "O", "O", "O", "O", "Ga", "Ga", "Ga", "Ga", "O", "O", "O", "O", "O", "O", "Ga", "Ga", "O", "O", "Ga", "Ga", "O", "O", "O", "O", "Ga", "O", "Ga", "O", "O", "O", "Ga", "O", "Ga", "O", "O", "Ga", "Ga", "Ga", "O", "O", "O", "O", "Ga", "O", "Hf", "O", "O", "Ga", "Ga", "Ga", "Ga", "O", "O", "O", "O", "Hf", "Hf", "Hf", "Hf", "Hf", "Hf", "Hf", "C", "C", "C", "C", "C", "C", "C", "Hf", "Hf", "Hf", "Hf", "Hf", "Hf", "Hf", "C", "C", "C", "C", "C", "C", "C", "Hf", "Hf", "Hf", "Hf", "Hf", "Hf", "Hf", "C", "C", "C", "C", "C", "C", "C", "Hf", "Hf", "Hf", "Hf", "Hf", "Hf", "Hf", "C", "C", "C", "C", "C", "C", "C"], "cartesian_positions_angstrom": [[5.863, 1.888, -16.703], [5.858, 5.308, -16.671], [2.933, 10.368, -16.667], [5.858, 8.685, -16.668], [2.977, 3.604, -16.655], [2.958, 7.01, -16.639], [2.981, 0.176, -16.616], [3.947, 5.294, -15.209], [1.061, 0.226, -15.216], [3.881, 8.647, -15.212], [6.832, 10.389, -15.193], [1.057, 3.604, -15.209], [6.842, 7.001, -15.194], [3.928, 1.908, -15.167], [2.016, 5.404, -14.088], [1.936, 1.918, -14.082], [4.832, 10.227, -14.056], [5.021, 3.551, -14.074], [5.073, 0.207, -14.018], [4.93, 6.999, -13.988], [7.717, 8.805, -13.86], [5.779, 8.7, -13.057], [2.962, 10.442, -13.004], [5.846, 1.918, -12.952], [3.076, 6.726, -12.774], [5.915, 5.321, -12.75], [2.982, 3.832, -11.982], [2.845, -0.004, -11.928], [2.568, 1.922, -11.937], [7.813, 8.527, -11.328], [3.192, 7.19, -10.957], [5.007, 7.277, -10.773], [5.738, 5.246, -10.848], [7.176, 11.833, -10.64], [1.522, 3.965, -10.618], [1.475, 0.032, -10.589], [4.229, 4.138, -10.598], [1.326, 1.972, -10.484], [7.509, 10.031, -10.436], [5.951, 9.698, -9.249], [2.868, 6.178, -9.337], [4.318, 1.075, -9.17], [4.443, 10.835, -9.146], [2.772, 2.111, -9.094], [2.948, 4.212, -9.132], [5.908, 1.98, -9.075], [6.041, 5.859, -9.074], [5.654, 7.724, -9.061], [2.861, 9.901, -8.987], [4.317, 0.014, -7.633], [4.147, 4.087, -7.619], [7.103, 8.023, -7.618], [4.436, 11.852, -7.605], [2.864, 7.014, -7.686], [4.485, 7.882, -7.589], [1.598, 3.888, -7.584], [5.809, 4.832, -7.605], [1.402, 1.891, -7.571], [7.38, 9.987, -7.527], [4.363, 10.832, -6.078], [4.358, 1.056, -6.097], [2.981, 4.087, -6.073], [5.703, 7.812, -6.062], [2.759, 9.942, -6.042], [5.967, 1.944, -6.09], [5.94, 9.829, -6.093], [2.783, 2.061, -6.079], [2.829, 6.025, -6.114], [5.841, 5.892, -6.083], [5.802, 4.873, -4.557], [2.89, 7.029, -4.557], [7.328, 10.013, -4.557], [1.364, 1.888, -4.557], [4.192, 3.996, -4.557], [4.5, 7.906, -4.557], [1.58, 3.888, -4.557], [7.111, 8.013, -4.557], [4.309, 0.045, -4.557], [4.382, 11.857, -4.557], [4.339, 10.824, -3.038], [4.352, 1.078, -3.038], [2.982, 4.062, -3.038], [5.709, 7.839, -3.038], [2.729, 9.947, -3.038], [5.962, 1.955, -3.038], [5.926, 9.839, -3.038], [2.766, 2.062, -3.038], [2.847, 5.996, -3.038], [5.844, 5.906, -3.038], [5.802, 4.873, -1.519], [2.89, 7.029, -1.519], [7.328, 10.013, -1.519], [1.364, 1.888, -1.519], [4.192, 3.996, -1.519], [4.5, 7.906, -1.519], [1.58, 3.888, -1.519], [7.111, 8.013, -1.519], [4.309, 0.045, -1.519], [4.382, 11.857, -1.519], [4.339, 10.824, 0.0], [4.352, 1.078, 0.0], [2.982, 4.062, 0.0], [5.709, 7.839, 0.0], [2.729, 9.947, 0.0], [5.962, 1.955, 0.0], [5.926, 9.839, 0.0], [2.766, 2.062, 0.0], [2.847, 5.996, 0.0], [5.844, 5.906, 0.0], [5.802, 4.873, 1.519], [2.89, 7.029, 1.519], [7.328, 10.013, 1.519], [1.364, 1.888, 1.519], [4.192, 3.996, 1.519], [4.5, 7.906, 1.519], [1.58, 3.888, 1.519], [7.111, 8.013, 1.519], [4.309, 0.045, 1.519], [4.382, 11.857, 1.519], [4.339, 10.824, 3.038], [4.352, 1.078, 3.038], [2.982, 4.062, 3.038], [5.709, 7.839, 3.038], [2.729, 9.947, 3.038], [5.962, 1.955, 3.038], [5.926, 9.839, 3.038], [2.766, 2.062, 3.038], [2.847, 5.996, 3.038], [5.844, 5.906, 3.038], [5.802, 4.873, 4.557], [2.89, 7.029, 4.557], [7.328, 10.013, 4.557], [1.364, 1.888, 4.557], [4.192, 3.996, 4.557], [4.5, 7.906, 4.557], [1.58, 3.888, 4.557], [7.111, 8.013, 4.557], [4.309, 0.045, 4.557], [4.382, 11.857, 4.557], [4.37, 10.838, 6.104], [4.37, 1.066, 6.101], [2.991, 4.067, 6.066], [5.697, 7.846, 6.057], [2.764, 9.949, 6.054], [5.991, 1.921, 6.095], [5.946, 9.843, 6.071], [2.785, 2.049, 6.046], [2.824, 6.006, 6.079], [5.86, 5.923, 6.071], [7.41, 10.009, 7.568], [1.436, 1.865, 7.598], [4.428, 7.952, 7.541], [4.244, 4.03, 7.516], [5.85, 4.88, 7.609], [2.842, 7.004, 7.628], [4.328, -0.008, 7.614], [7.106, 8.083, 7.618], [1.611, 3.877, 7.602], [4.382, 11.827, 7.656], [5.598, 7.895, 9.011], [6.014, 6.054, 9.004], [3.09, 4.025, 9.049], [2.898, 2.038, 8.942], [5.969, 1.912, 9.087], [2.909, 5.974, 9.12], [4.371, 0.988, 9.177], [2.693, 9.997, 9.208], [4.269, 10.953, 9.285], [5.793, 9.822, 9.194], [4.587, 4.136, 10.33], [1.121, 2.024, 10.68], [7.111, 10.02, 10.606], [5.711, 5.571, 10.768], [7.326, 11.902, 10.774], [4.657, 7.455, 10.718], [1.571, 0.184, 10.761], [2.123, 3.567, 10.759], [2.829, 6.765, 10.854], [7.268, 8.153, 10.944], [3.854, 3.456, 12.064], [5.669, 2.31, 12.117], [5.737, 9.947, 12.036], [1.731, 5.145, 12.318], [5.69, 8.058, 12.301], [4.865, 0.578, 12.577], [4.683, 11.446, 12.57], [3.012, 1.756, 12.711], [4.767, 4.571, 13.578], [7.948, 9.665, 13.773], [2.063, 6.554, 13.811], [6.083, 9.859, 14.764], [5.886, 3.069, 14.761], [3.056, 4.86, 14.855], [5.98, 6.381, 14.822], [3.065, 1.238, 14.792], [3.024, 11.375, 14.806], [2.931, 8.136, 14.844], [1.133, 1.331, 15.811], [4.016, 2.985, 15.89], [6.918, 11.473, 15.998], [6.875, 4.682, 15.932], [4.07, 9.778, 15.966], [4.044, 6.42, 15.983], [6.892, 8.123, 15.997], [5.002, 1.291, 17.372], [2.091, 3.005, 17.354], [4.996, 8.128, 17.385], [5.001, 11.478, 17.389], [4.999, 4.712, 17.419], [7.903, 9.818, 17.445], [2.087, 6.423, 17.47], [3.062, 11.515, 18.625], [5.963, 9.815, 18.654], [3.058, 8.106, 18.65], [5.973, 2.998, 18.607], [3.075, 1.31, 18.606], [5.966, 6.399, 18.646], [3.058, 4.706, 18.625], [4.042, 3.0, 19.973], [1.144, 1.311, 19.968], [6.931, 11.519, 19.992], [4.045, 6.412, 20.0], [1.141, 4.7, 19.992], [4.042, 9.816, 19.997], [6.937, 8.118, 20.004], [5.022, 1.312, 21.283], [5.008, 11.517, 21.289], [7.913, 9.817, 21.3], [5.015, 4.708, 21.294], [2.112, 3.011, 21.284], [5.006, 8.112, 21.3], [2.107, 6.41, 21.301], [3.09, 4.706, 22.577], [5.987, 3.012, 22.575], [3.092, 1.316, 22.573], [3.075, 8.115, 22.583], [5.99, 6.412, 22.578], [3.066, 11.517, 22.579], [5.984, 9.818, 22.587], [4.064, 3.017, 23.945], [1.165, 1.318, 23.945], [6.952, 11.518, 23.955], [4.053, 6.418, 23.96], [1.16, 4.713, 23.955], [4.055, 9.818, 23.96], [6.957, 8.11, 23.962]]}}], "notes_on_the_results": {"notes": ["in cell 1 one or more of the contact's atoms have at least four O neighbours, as in their oxide, which the mixed layer's thickness can miss; the barrier is that of this reacted interface", "at electron barriers under 0.31 eV the Fermi level is inside r²SCAN's own conduction band, whose electrons may hold the barrier up", "in its cell the two crystals have mixed, so the interface isn't abrupt: the barrier there is that of the mixed layer found, and not of the contact's own crystal and face, and the interface energy includes the heat of that reaction, as far as this thin cell and short search let it go", "the search could add or remove atoms at the chemical potentials given, as if from a reservoir, and the interface energy includes what that gained; had the two crystals been their only source, with pure elements left over, the same cells would give 1.01 J/m², or less if those elements reacted in turn", "the valence edge is the highest level on the k-mesh, without spin–orbit coupling, so the gap and the hole barrier may be a little over this method's converged values"]}, "run_times": ["structure search with the learned potential PET-MAD, 3 runs (203 to 246 atoms): 889 to 1,040 s each on 16 vCPUs (AMD EPYC, Intel Xeon).", "r²SCAN relaxation (246 atoms): 413 s on 16 vCPUs (AMD EPYC).", "r²SCAN single point (246 atoms): 5,078 s on 16 vCPUs (AMD EPYC)."]}